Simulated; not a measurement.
{"formula": "CdZnSe2", "space_group": "R3m", "property": "point defect", "of": {"defect": "In on Cd's site"}, "method": {"name": "DD-RSH-CAM supercell at one k-point, with the atoms held where r²SCAN+rVV10 left them after a search in PBEsol, and corrected for its size", "program": "VASP 6.6.1, with our DFT code for the band gap and the permittivities, and pydefect 0.10.1 for the correction", "known_error": "Seventeen donors' levels were 0.19 eV from measured ones on average, but the six deeper than 0.1 eV were 0.4 off and the worst 1.7."}, "notes": ["Charges from +1 to −1 were calculated, in a supercell of 48 atoms whose images lie 11.0 Å apart. There, at one mean-value k-point, away from Γ, VASP relaxed eleven defect structures with PBEsol, and then, with r²SCAN+rVV10, the best at each charge that the defect held. A relaxation stops, often at its first step in the second functional, once it is predicted to gain under 4 meV more in the first or 8 meV in the second, and that gain is counted. One that runs out of steps may have up to 50 meV left. The size correction (after Kumagai and Oba) uses a static permittivity of 9.6 to 10.0 by axis.", "Only the nearest neighbours are listed, so longer bonds may be left out.", "A shallow level's depth isn't the hybrid's own, since the model takes its mass and permittivity from the study in r²SCAN.", "The remaining notes are on the crystal's structure and ground state.", "The gap in r²SCAN+rVV10 is typically 20 to 30% too narrow, by our tests."], "structure": {"cell": {"a": 4.135, "c": 20.51}, "sites": [["Cd", "3a", 0, 0, 0], ["Zn", "3a", 0, 0, 0.4974], ["Se", "3a", 0, 0, 0.1282], ["Se", "3a", 0, 0, 0.6161]], "relaxed_in": "r²SCAN+rVV10", "starting_structure": "a calculated one from the Materials Project"}, "values": {"host_band_gap_eV": 2.26, "stable_charges": [1, 0], "transition_levels": [{"charges": "+1/0", "above_valence_band_eV": 2.24, "below_conduction_band_eV": 0.02, "kind": "shallow donor"}]}, "ground_state": {"method": "r²SCAN+rVV10", "program": "our DFT code", "energy_above_hull_meV_per_atom": 27, "magnetic_order": "none"}, "notes_on_the_results": {"notes": ["VASP then ran DD-RSH-CAM on three of the defect's structures and on the perfect cell, with the atoms held. Those are the states that were stable in r²SCAN or might become so, and the hybrid hasn't tested any other charge. The valence-band top is the perfect cell's highest level, moved by r²SCAN's step from its k-point to the true top, and the gap of 2.3 eV is DD-RSH-CAM's by our DFT code. DD-RSH-CAM's share of exact exchange falls from 100% at short range to 15% at long range, which is the inverse of the crystal's electronic permittivity, and is half way between at 0.4 Å.", "As the Fermi level rises through the gap, the defect's charge goes from +1 to 0. (+1/0) is shallow: no deeper state of its electron was found, and a hydrogen-like model with a calculated band mass of 0.12 free-electron masses binds it by roughly 0.017 eV. No negative state was found to be stable in the gap (though the crossing (+1/−1) lies only 0.45 eV inside the conduction band).", "Counting from the valence-band top, the study from r²SCAN+rVV10's energies, in HSE06's gap of 1.7 eV, has (+1/0) shallow, about 0.017 eV from the conduction-band bottom by a hydrogen-like model.", "At a charge of +1, it has 4 Se at 2.55 to 2.61 Å, where Cd had 4 Se at 2.60 to 2.63 Å.", "The remaining notes are on the crystal's structure and ground state.", "Another structure of this formula, one built by analogy in space group I-42d, lies 23 meV per atom below the crystal."]}, "run_times": {"this_property": ["Our DFT code, r²SCAN DFPT permittivity and Born charges with their ground state (4 atoms, 256 k-points, 864-point k-mesh for the density and further k-points of its own for the field's response): 67 s on 4 vCPUs (AMD EPYC).", "Our DFT code, RPA@r²SCAN dielectric matrix at one q-point with its ground state (4 atoms, 4 k-points, 909 empty bands, 150 eV screening cutoff): 6 s on 16 vCPUs (Intel Xeon).", "Our DFT code, DD-RSH-CAM single point (4 atoms, 196 k-points): 42 s on 16 vCPUs (Intel Xeon).", "Our DFT code, r²SCAN single point, 2 runs (4 atoms): 5 s (108 k-points) and 7 s (392 k-points) on 4 vCPUs (AMD EPYC).", "Our DFT code, r²SCAN single point with band energies, 2 runs (4 atoms, 108 k-points): 4 s (bands at 3 k-points) and 7 s (bands at 68 k-points) on 4 vCPUs (AMD EPYC).", "Our DFT code, HSE06 single point (4 atoms, 196 k-points): 29 s on 16 vCPUs (Intel Xeon).", "Our DFT code, r²SCAN single point with band energies (4 atoms, 196 k-points, bands at 4 k-points): 8 s on 4 vCPUs (Intel Xeon).", "Our DFT code, r²SCAN DFPT Γ-point phonons, permittivity and Born charges with their ground state (4 atoms, 256 k-points, 864-point k-mesh for the density and further k-points of its own for the field's response): 17 s on 16 vCPUs (AMD EPYC).", "pydefect, finite-size charge corrections, 12 runs: 2 to 3 s each on 4 vCPUs (AMD EPYC), summing to 29 s.", "Its runs, timed or not, include those on the perfect crystal, and the semilocal search for the defect's structures."]}}